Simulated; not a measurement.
{"formula": "VNiSi", "space_group": "Pnma", "property": "phonon spectrum", "method": {"name": "harmonic phonons by finite displacements in r²SCAN", "program": "The DFT code for the forces and phonopy 4.13 for the interpolation, with our own scripts for the force constants and sums", "known_error": "In our tests on crystals that r²SCAN makes magnetic metals, the highest optical frequency at Γ, without any longitudinal shift, was typically 4% from the measured one and at worst 19% (12 crystals), but it gave a stable ferromagnet (hcp Co) a large imaginary mode in two programs."}, "notes": ["The force constants are from frozen waves at 9 distinct wavevectors, on a superlattice that is at least 13 Å across.", "The electrons are smeared by 0.15 eV, which weakens any anomaly that comes from the Fermi surface.", "The sums over the modes are given whether or not the crystal survives to each temperature, and leave out anharmonicity, thermal expansion, the electrons' part and the spins' part.", "The k-points can move a metal's low modes far: in our tests a denser mesh raised one by half in one metal, and made a large imaginary one real in another.", "The spectrum is that of this magnetic state, and weak moments that the real metal lacks could hide an instability.", "An instability that the Fermi surface causes between the calculated wavevectors could be missed, as could a weak one to a uniform strain.", "The Debye temperature is that of a Debye spectrum with the same mean frequency, and can lie far from the usual one, which rests on the sound waves.", "The dispersion's lines are in the reciprocal axes of the conventional cell, and run from Γ up to the wave that doubles the primitive cell. A point with * is interpolated, which is least sure for the lowest branches, and can make a real mode imaginary.", "Wavevectors q are in the reciprocal axes of the conventional cell.", "The remaining notes are on the crystal's structure and ground state.", "r²SCAN can give a metal moments that are too large, or that the real one lacks, and can choose the wrong order."], "caution": "Some of these results are doubtful; see the notes after them.", "structure": {"cell": {"a": 5.912, "b": 3.616, "c": 6.841}, "sites": [["V", "4c", 0.0251, 0.25, 0.1755], ["Ni", "4c", 0.145, 0.25, 0.56], ["Si", "4c", 0.2666, 0.25, 0.8748]], "relaxed_in": "r²SCAN", "starting_structure": "a calculated one from the Materials Project"}, "values": {"has_imaginary_modes": false, "highest_frequency_cm-1": 435, "optical_frequencies_at_gamma_cm-1": [146, 160, 169, 177, 177, 193, 201, 214, 214, 224, 226, 234, 237, 241, 246, 247, 253, 262, 263, 265, 275, 371, 381, 386, 389, 406, 409, 412, 414, 420, 426, 426, 434], "frequencies_at_zone_boundary_cm-1": {"q = (0, 0, 1/2)": [97, 97, 103, 103, 169, 169, 187, 187, 203, 203, 204, 204, 221, 221, 227, 227, 240, 240, 243, 243, 254, 254, 275, 275, 380, 380, 385, 385, 412, 412, 412, 412, 424, 424, 431, 431], "q = (1/2, 0, 0)": [106, 106, 125, 125, 163, 163, 182, 182, 193, 193, 211, 211, 215, 215, 217, 217, 241, 241, 255, 255, 262, 262, 276, 276, 377, 377, 389, 389, 417, 417, 417, 417, 419, 419, 422, 422], "q = (1/2, 0, 1/2)": [126, 126, 143, 143, 159, 159, 164, 164, 209, 209, 218, 218, 224, 224, 228, 228, 232, 232, 250, 250, 254, 254, 258, 258, 376, 376, 388, 388, 413, 413, 421, 421, 422, 422, 422, 422], "q = (1/2, 1/2, 1/2)": [135, 135, 135, 135, 176, 176, 176, 176, 204, 204, 204, 204, 229, 229, 229, 229, 237, 237, 237, 237, 251, 251, 251, 251, 382, 382, 382, 382, 422, 422, 422, 422, 428, 428, 428, 428], "q = (1/2, 1/2, 0)": [137, 137, 137, 137, 169, 169, 169, 169, 206, 206, 206, 206, 224, 224, 224, 224, 237, 237, 237, 237, 251, 251, 251, 251, 382, 382, 382, 382, 420, 420, 420, 420, 428, 428, 428, 428], "q = (0, 1/2, 0)": [138, 138, 156, 156, 176, 176, 179, 179, 202, 202, 205, 205, 214, 214, 226, 226, 227, 227, 240, 240, 254, 254, 259, 259, 374, 374, 389, 389, 413, 413, 421, 421, 424, 424, 435, 435], "q = (0, 1/2, 1/2)": [139, 139, 162, 162, 164, 164, 196, 196, 197, 197, 201, 201, 217, 217, 220, 220, 234, 234, 245, 245, 249, 249, 262, 262, 372, 372, 390, 390, 414, 414, 422, 422, 424, 424, 435, 435]}, "dispersion_cm-1": {"(ζ, 0, 0)": {"ζ = 0": [0, 0, 0, 146, 160, 169, 177, 177, 193, 201, 214, 214, 224, 226, 234, 237, 241, 246, 247, 253, 262, 263, 265, 275, 371, 381, 386, 389, 406, 409, 413, 414, 420, 426, 426, 434], "ζ = 1/4*": [57, 64, 93, 138, 165, 165, 182, 182, 183, 203, 211, 214, 220, 224, 224, 234, 236, 250, 251, 251, 258, 263, 273, 273, 374, 379, 386, 389, 410, 413, 414, 416, 420, 423, 424, 431], "ζ = 1/2": [106, 106, 125, 125, 163, 163, 182, 182, 193, 193, 211, 211, 215, 215, 217, 217, 241, 241, 255, 255, 262, 262, 276, 276, 377, 377, 389, 389, 417, 417, 417, 417, 419, 419, 422, 422]}, "(0, ζ, 0)": {"ζ = 0": [0, 0, 0, 146, 160, 169, 177, 177, 193, 201, 214, 214, 224, 226, 234, 237, 241, 246, 247, 253, 262, 263, 265, 275, 371, 381, 386, 389, 406, 409, 413, 414, 420, 426, 426, 434], "ζ = 1/4*": [98, 103, 131, 158, 160, 170, 172, 184, 189, 195, 196, 214, 218, 221, 224, 227, 230, 232, 254, 254, 255, 255, 261, 267, 375, 382, 384, 389, 413, 415, 416, 420, 424, 425, 429, 430], "ζ = 1/2": [138, 138, 156, 156, 176, 176, 179, 179, 202, 202, 205, 205, 214, 214, 226, 226, 227, 227, 240, 240, 254, 254, 259, 259, 374, 374, 389, 389, 413, 413, 421, 421, 424, 424, 435, 435]}, "(0, 0, ζ)": {"ζ = 0": [0, 0, 0, 146, 160, 169, 177, 177, 193, 201, 214, 214, 224, 226, 234, 237, 241, 246, 247, 253, 262, 263, 265, 275, 371, 381, 386, 389, 406, 409, 413, 414, 420, 426, 426, 434], "ζ = 1/4*": [51, 55, 90, 137, 142, 162, 191, 197, 197, 197, 211, 214, 225, 225, 229, 232, 240, 241, 243, 247, 253, 259, 275, 275, 374, 383, 385, 387, 408, 410, 414, 414, 421, 426, 428, 434], "ζ = 1/2": [97, 97, 103, 103, 169, 169, 187, 187, 203, 203, 204, 204, 221, 221, 227, 227, 240, 240, 243, 243, 254, 254, 275, 275, 380, 380, 385, 385, 412, 412, 412, 412, 424, 424, 431, 431]}}, "density_of_states": {"bin_width_cm-1": 25, "percent_of_modes": [0, 0, 0, 1, 2, 6, 7, 8, 15, 16, 10, 0, 0, 0, 1, 10, 15, 7]}, "mean_frequency_cm-1": 272, "mean_frequency_by_element_cm-1": {"V": 225, "Ni": 227, "Si": 363}, "debye_temperature_of_the_mean_frequency_K": 522, "widest_gap_cm-1": 95, "branch_groups": [{"branches": 24, "range_cm-1": [0, 276], "kinetic_energy_percent": {"V": 46, "Ni": 45}}, {"branches": 4, "range_cm-1": [371, 391], "kinetic_energy_percent": {"Si": 80, "V": 13}}, {"branches": 8, "range_cm-1": [406, 435], "kinetic_energy_percent": {"Si": 81, "Ni": 12}}], "zero_point_energy_meV_per_atom": 50.6, "vibrational_free_energy_meV_per_atom": {"50 K": 51, "100 K": 49, "200 K": 40, "298 K": 21, "600 K": -75, "1000 K": -261}, "vibrational_entropy_J_per_K_mol_atoms": {"50 K": 0.7, "100 K": 4.5, "200 K": 14.1, "298 K": 22.0, "600 K": 38.1, "1000 K": 50.5}, "isochoric_heat_capacity_J_per_K_mol_atoms": {"50 K": 2.3, "100 K": 9.4, "200 K": 18.1, "298 K": 21.4, "600 K": 24.0, "1000 K": 24.6}, "isochoric_specific_heat_at_298_K_J_per_g_K": 0.466, "mean_on_site_force_constant_N_per_m": {"V": 167, "Ni": 199, "Si": 234}, "rms_displacement_along_one_axis_at_298_K_Å": {"V": 0.065, "Ni": 0.061, "Si": 0.063}, "rms_displacement_along_one_axis_at_0_K_Å": {"V": 0.04, "Ni": 0.038, "Si": 0.044}, "rms_displacement_by_axis_at_298_K_Å": {"V": {"a": 0.061, "b": 0.07, "c": 0.064}, "Ni": {"a": 0.063, "b": 0.062, "c": 0.06}, "Si": {"a": 0.065, "b": 0.061, "c": 0.064}}}, "ground_state": {"method": "r²SCAN", "program": "dft", "energy_above_hull_meV_per_atom": 0, "magnetic_order": "antiferromagnetic"}, "notes_on_the_results": {"notes": ["The zone's boundary is listed only where a wave doubles the cell. The softest mode there has 45% of its kinetic energy on Ni, 35% on V and 20% on Si, and moves the atoms mostly along a.", "It's calculated as a metal, without LO–TO splitting, so if the real crystal has a gap, the top of each band of modes may be too low.", "The forces are those of its calculated antiferromagnetic order at 0 K."]}, "run_times": {"this_property": ["r²SCAN single point, 69 runs (spin-polarised): from 37 s (12 atoms, 720 k-points) to 13 min (48 atoms, 180 k-points) on 16 vCPUs, summing to 4.7 h.", "phonopy, phonon spectrum and thermal properties from given force constants (12 atoms): 2 s on 4 vCPUs (AMD EPYC).", "phonopy, phonon density of states from given force constants (12 atoms): 1 s on 4 vCPUs (AMD EPYC).", "phonopy, phonon dispersion from given force constants (12 atoms): 2 s on 4 vCPUs (AMD EPYC).", "Together these used 76 vCPU-hours."]}}